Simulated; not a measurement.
{"formula": "TiCoNiPt", "space_group": "Pmmm", "property": "optical response and colour of a metal", "method": {"name": "r²SCAN", "program": "dft", "known_error": "In our tests on 21 metals, its reflectance near 633 nm missed the measured one by 4 percentage points in the median, but by 19 to 28 in copper, TiN and AuAl₂, and in an earlier test by 38 in VN."}, "notes": ["The spectrum is that of independent particles, without local fields or spin–orbit coupling. The free electrons' damping isn't calculated, but taken as 0.1 eV. The transitions between bands are smeared by 0.1 eV, and their lifetimes, which would smooth peaks and dips, are left out.", "A reflectance is a flat surface's at normal incidence, and the colour is that of its mirror reflection in daylight. They and ε are means over polarisations. The film is free-standing and has that mean ε, and the sunlight is AM1.5G. The sphere is far smaller than the wavelength, and a value for a range is a mean over photon energy.", "These are the figures of the magnetic order that is given, and can change much with that order. The plasma energy and colour can be far off if the moments are false.", "The lowest plasmon is taken as the first energy at which ε₁ rises through zero with an ε₂ under 2, or under 5 if that zero is sharp. The strongest peak of energy loss can lie far higher. Over 8 eV ε₁ often grazes zero, so the plasmon can be many eV wide, and another zero could have counted. Its energy hasn't been tested against measurement.", "The remaining notes are on the crystal's structure and ground state.", "r²SCAN puts the magnetic metals Cr, Fe and Co too low in energy beside many of their compounds, so one that has been made can seem unstable, most of all where that element is among its competing phases.", "r²SCAN can give a metal moments that are too large, or that the real one lacks, and can choose the wrong order."], "structure": {"cell": {"a": 3.664, "b": 3.669, "c": 3.782}, "sites": [["Ti", "1a", 0, 0, 0], ["Co", "1f", 0.5, 0.5, 0], ["Ni", "1d", 0.5, 0, 0.5], ["Pt", "1g", 0, 0.5, 0.5]], "relaxed_in": "r²SCAN", "starting_structure": "a calculated one from the Alexandria database"}, "values": {"unscreened_plasma_energy_of_free_electrons_eV": 3.21, "least_unscreened_plasma_energy_over_polarisations_eV": 2.87, "polarisation_of_plasmon_and_onset": "along c", "lowest_plasmon_eV": 12.1, "interband_onset_eV": null, "reflectance_percent": {"450 nm": 67, "550 nm": 68, "633 nm": 67, "650 nm": 67}, "permittivity_at_633_nm": {"ε1": 7.3, "ε2": 56}, "interband_ε2": {"0.5 eV": 17, "0.75 eV": 16, "1 eV": 21, "1.25 eV": 33, "1.5 eV": 47, "2 eV": 55, "3 eV": 26, "5 eV": 6.3}, "colour_CIELAB": {"L*": 86, "a*": 1, "b*": 1, "C*": 1}, "sunlight_absorbed_by_an_opaque_piece_percent": 37, "daylight_through_a_10_nm_film_percent": 8, "width_of_hyperbolic_range_eV": 0.0, "absorption_of_a_small_sphere_in_water_um2_per_um3": {"400 to 700 nm": 6.9, "700 to 1350 nm": 1.6}, "mean_interband_ε2_from_800_to_2500_nm": 26}, "ground_state": {"method": "r²SCAN", "program": "dft", "energy_above_hull_meV_per_atom": 12, "magnetic_order": "ferromagnetic"}, "notes_on_the_results": {"notes": ["The free electrons' plasma energy is 3.21 eV (3.1 along a, 2.9 along b and 3.6 along c). The plasmon is given for light polarised along c, where the crystal conducts best. That polarisation's ε₁ first rises through zero at 0.56 eV, but with an ε₂ of 30 that is too damped to count as a plasmon. The lowest zero that is sharp, or has little loss, is the plasmon at 12.10 eV.", "Up to 8 eV, the mean ε₂ of the transitions between bands has a local peak of 59 at 1.8 eV. For light polarised along c, the ε₂ of the transitions between bands is already over 1 at 0.3 eV, the lowest energy that is looked at, so no onset is given. A clear window, in which it stays under 1 just above the plasmon, is looked for only where the plasmon lies under 5 eV.", "The absorption of a small sphere of it in water has no strong, clear peak between 0.5 and 5 eV, but rises to 82 μm² per μm³ by 5 eV. The sphere's plasmon needs ε₁ near −3.5 and a small ε₂.", "From 0.43 eV to 0.55 eV, ε₁ is negative for one polarisation and positive for another. But to count as hyperbolic it has to be larger in size than ε₂ in both, and no such range is 0.05 eV wide. Within that stretch it comes nearest at 0.47 eV, where ε is 4.8 + 22i along a, 8.5 + 23i along b and −13 + 35i along c."]}, "run_times": {"this_property": ["r²SCAN single point with independent-particle optics (4 atoms, 4,056 k-points, 2,028-point k-mesh for the optics, 71 bands, k·p interpolation between the k-points, spin-polarised): 64 s on 16 vCPUs (AMD EPYC)."]}}